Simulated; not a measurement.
{"material": "Ta₂C on c-BN(001)", "family": "contacts to nitride semiconductors", "design": {"semiconductor": "c-BN", "face": "(001)", "contact": "Ta2C"}, "name": "Ta₂C on c-BN(001)", "semiconductor": "c-BN", "semiconductor_face": "(001)", "contact": "Ta2C", "contact_structure": "relaxed from COD 8101059", "contact_space_group": "P-3m1", "spin": "none, so any magnetic order is left out", "terminating_element": null, "segregated_element": null, "method": "Periodic cells of alternating semiconductor and contact, each with two interfaces and its own orientation of the contact, which takes the strain. The learned potential PET-MAD chose each cell's endings and arrangement. Our DFT code then relaxed all but the semiconductor's middle in r²SCAN (PAW, 480 eV). A barrier joins r²SCAN's Fermi level to the bulk's HSE06 band edges through the electrostatic potential in that middle, with spin–orbit coupling in the valence edge. It and the interface energy are means of the cell's two interfaces. The interface energy is against the bulk semiconductor and the strained contact, whose strain energy is the learned potential's, at the chemical potentials given, which are in the middle of any range that is left free, and against the pure element for any added atoms. That with no reservoir has each cell at the potentials that favour it least, of those that the two crystals allow. A relaxation has settled once its forces are under 0.12 eV/Å and the next step promises under 0.03 eV, or once they are under 0.35 eV/Å and two steps have gained under 0.03 eV.", "check_against_measurements": {"summary": "This method failed its comparison with measurements on such contacts. Against published electron barriers of 13 contacts on GaN and AlN, it was 1.16 eV off (root mean square), though studies of n-type and p-type layers differ by more than that among themselves. Within one study, the difference between two contacts was 1.00 eV off, which is worse than the 0.42 eV of predicting none. AlGaN₂, BN, most compounds and interface energies are unchecked. That comparison came before the search was made to favour stoichiometric faces, and a rerun of most of its cases was still worse than predicting none. The calculated gaps of GaN and AlN are 3.15 and 5.61 eV, against a measured 3.43 (Liu et al., MRS Proceedings) and 6.02 (Physical Review B 82, 075208, 2010). So these values are this method's, and aren't known to be a real contact's.", "properties": {}}, "notes": ["every interface is clean and at 0 K; the search lets the outer 3 to 4 Å of each crystal mix, which for a reactive metal can take up most or all of the contact, as that may be only 11 Å thick", "the search is short and can miss the lowest arrangement, and the barriers have no image lowering or band bending", "the k-mesh is shifted to leave out the zone's centre, so states at a band's very edge aren't sampled; a negative barrier means that the Fermi level lies in the band, and its size is rough", "VASP supplied the band edges' small steps from the k-mesh to the true extrema, and the spin–orbit shift", "in choosing the cells, any more or less N than a stoichiometric face has was priced at whichever end of the semiconductor's range of chemical potentials favours it least"], "electron_barrier_eV": 2.82, "hole_barrier_eV": 2.96, "hse06_band_gap_eV": 5.78, "interface_energy_J_per_m2": 3.62, "interface_energy_with_no_reservoir_J_per_m2": 4.55, "values_are": "means over the cells", "cells_without_a_result": 0, "barrier_standard_error_eV": 0.19, "barrier_standard_error_is": "from the 0.27 eV by which such a contact's cells usually scatter", "chemical_potentials_against_the_elements_eV": {"B": -1.32, "N": -1.32, "Ta": -0.55, "C": -1.1}, "cells": [{"contact_face": "(0001)", "contact_strains_percent": [-1.4, -5.1], "area_angstrom2": 39.2, "formula": "C15B54N57Ta30", "electron_barrier_eV": 2.67, "hole_barrier_eV": 3.11, "interface_energy_J_per_m2": 3.16, "rough_electron_barriers_at_the_semiconductors_upper_and_lower_faces_from_the_field_in_its_middle_eV": [2.61, 2.74], "k_mesh": [6, 4, 1], "largest_force_eV_per_angstrom": 0.184, "relaxation_settled": true, "thickest_mixed_layer_angstrom": 0.0, "contact_atoms": 45, "contact_atoms_over_3.6_angstrom_from_the_semiconductors": 25, "structure_from_the_learned_potential": {"lattice_angstrom": [[-5.11, 0.0, 0.0], [-2.555, -7.665, 0.0], [-0.925, 0.253, 32.092]], "species": ["Ta", "Ta", "Ta", "Ta", "Ta", "C", "C", "C", "C", "C", "Ta", "Ta", "Ta", "Ta", "Ta", "N", "N", "N", "N", "B", "B", "B", "B", "B", "B", "N", "N", "N", "N", "N", "N", "B", "B", "B", "B", "B", "B", "N", "N", "N", "N", "N", "N", "B", "B", "B", "B", "B", "B", "N", "N", "N", "N", "N", "N", "B", "B", "B", "B", "B", "B", "N", "N", "N", "N", "N", "N", "B", "B", "B", "B", "B", "B", "N", "N", "N", "N", "N", "N", "B", "B", "B", "B", "B", "B", "N", "N", "N", "N", "N", "N", "B", "B", "B", "B", "B", "B", "N", "N", "N", "N", "N", "N", "B", "B", "B", "B", "B", "B", "N", "N", "N", "N", "N", "N", "B", "B", "B", "B", "B", "B", "N", "N", "N", "N", "N", "Ta", "Ta", "Ta", "Ta", "Ta", "C", "C", "C", "C", "C", "Ta", "Ta", "Ta", "Ta", "Ta", "Ta", "Ta", "Ta", "Ta", "Ta", "C", "C", "C", "C", "C", "Ta", "Ta", "Ta", "Ta", "Ta"], "cartesian_positions_angstrom": [[-3.181, -7.667, -12.27], [-3.177, -1.547, -12.204], [-5.731, -6.122, -12.203], [-3.161, -4.598, -12.179], [-5.716, -3.072, -12.177], [-6.616, -7.666, -10.984], [-3.997, -6.118, -10.892], [-3.982, -3.053, -10.89], [-1.444, -1.55, -10.891], [-6.537, -4.615, -10.888], [-4.857, -7.667, -9.77], [-2.258, -6.165, -9.57], [-4.814, -1.502, -9.57], [-2.26, -3.116, -9.533], [-4.814, -4.551, -9.533], [-6.374, -7.67, -8.163], [-3.708, -7.665, -8.116], [-6.469, -4.903, -8.112], [-3.912, -2.758, -8.111], [-5.081, -7.664, -7.264], [-5.064, -0.002, -7.234], [-5.234, -5.074, -7.202], [-2.675, -2.587, -7.202], [-2.425, -5.065, -7.116], [-4.976, -2.602, -7.114], [-2.552, -1.286, -6.36], [-5.103, -6.376, -6.361], [-2.54, -6.368, -6.316], [-5.093, -1.302, -6.317], [-5.138, -3.844, -6.279], [-2.58, -3.821, -6.281], [-1.275, -1.285, -5.421], [-3.831, -6.377, -5.418], [-3.822, -1.279, -5.398], [-6.376, -6.383, -5.397], [-1.284, -3.823, -5.363], [-3.837, -3.836, -5.367], [-3.827, -7.663, -4.541], [-6.383, -7.664, -4.528], [-3.831, -2.549, -4.503], [-6.386, -5.113, -4.501], [-1.283, -2.547, -4.507], [-3.837, -5.116, -4.503], [-5.112, -5.109, -3.586], [-5.11, -2.554, -3.595], [-2.553, -5.112, -3.589], [-2.555, -2.553, -3.593], [-2.547, -0.001, -3.617], [-0.002, 0.001, -3.612], [-5.11, -3.832, -2.71], [-5.11, -1.278, -2.71], [-2.555, -3.832, -2.71], [-2.555, -1.278, -2.71], [-5.11, -6.387, -2.71], [-2.555, -6.387, -2.71], [-3.832, -6.387, -1.807], [-3.832, -3.832, -1.807], [-6.387, -6.387, -1.807], [-1.278, -3.832, -1.807], [-1.278, -1.278, -1.807], [-3.832, -1.278, -1.807], [-3.832, -5.11, -0.903], [-3.832, -2.555, -0.903], [-6.387, -5.11, -0.903], [-1.278, -2.555, -0.903], [-1.278, 0.0, -0.903], [-3.832, 0.0, -0.903], [0.0, 0.0, 0.0], [-2.555, -5.11, 0.0], [-2.555, 0.0, 0.0], [-5.11, -5.11, 0.0], [-5.11, -2.555, 0.0], [-2.555, -2.555, 0.0], [-2.555, -6.387, 0.903], [-2.555, -3.832, 0.903], [-5.11, -6.387, 0.903], [-5.11, -3.832, 0.903], [-5.11, -1.278, 0.903], [-2.555, -1.278, 0.903], [-3.832, -1.278, 1.807], [-6.387, -6.387, 1.807], [-1.278, -1.278, 1.807], [-3.832, -6.387, 1.807], [-3.832, -3.832, 1.807], [-1.278, -3.832, 1.807], [-3.832, 0.0, 2.71], [-6.387, -5.11, 2.71], [-1.278, 0.0, 2.71], [-3.832, -5.11, 2.71], [-3.832, -2.555, 2.71], [-1.278, -2.555, 2.71], [-2.558, -2.552, 3.593], [-2.558, 0.002, 3.591], [-5.107, -2.551, 3.591], [0.004, -0.002, 3.592], [-2.554, -5.106, 3.594], [-5.109, -5.109, 3.592], [-5.108, -3.831, 4.51], [-2.562, -1.274, 4.514], [-2.549, -6.387, 4.512], [-5.104, -6.388, 4.514], [-2.557, -3.829, 4.515], [-5.112, -1.277, 4.515], [-6.385, -6.401, 5.373], [-6.381, -3.811, 5.37], [-3.837, -3.815, 5.374], [-3.822, -6.406, 5.373], [-3.835, -1.276, 5.39], [-1.286, -1.275, 5.395], [-3.816, -5.12, 6.326], [-3.834, 0.004, 6.33], [-6.371, -5.099, 6.324], [-3.833, -2.554, 6.332], [-1.28, -2.554, 6.332], [-1.284, 0.004, 6.335], [-2.538, -4.869, 7.114], [-5.093, -5.347, 7.113], [-2.559, -7.606, 7.124], [-5.113, -2.613, 7.13], [-2.564, -2.524, 7.289], [-2.567, -0.028, 7.286], [-2.593, -3.95, 8.188], [-5.145, -6.272, 8.187], [-2.585, -1.274, 8.2], [-2.553, -7.435, 8.494], [-5.108, -2.793, 8.498], [-4.209, -4.303, 9.745], [-6.762, -5.926, 9.747], [-4.21, -1.282, 9.79], [-1.654, -2.806, 9.797], [-4.208, -7.424, 9.798], [-5.056, -5.869, 11.056], [-2.501, -4.361, 11.055], [-2.493, -1.282, 11.103], [-5.046, -2.828, 11.106], [-2.491, -7.402, 11.108], [-5.903, -4.356, 12.371], [-3.349, -5.876, 12.373], [-3.332, -2.822, 12.38], [-5.887, -7.411, 12.381], [-0.774, -1.284, 12.397], [-4.152, -7.414, 14.835], [-6.708, -5.88, 14.83], [-4.153, -4.348, 14.831], [-1.595, -2.818, 14.835], [-4.151, -1.284, 14.834], [-2.438, -1.284, 16.131], [-7.548, -7.414, 16.129], [-4.995, -5.879, 16.131], [-2.436, -4.348, 16.131], [-4.99, -2.819, 16.133], [-5.839, -7.416, 17.425], [-3.279, -5.88, 17.423], [-5.831, -4.348, 17.435], [-3.276, -2.82, 17.435], [-0.724, -1.287, 17.423]]}, "structure_relaxed_in_r2scan": {"lattice_angstrom": [[-5.11, 0.0, 0.0], [-2.555, -7.665, 0.0], [-1.065, 0.039, 32.034]], "species": ["Ta", "Ta", "Ta", "Ta", "Ta", "C", "C", "C", "C", "C", "Ta", "Ta", "Ta", "Ta", "Ta", "N", "N", "N", "N", "B", "B", "B", "B", "B", "B", "N", "N", "N", "N", "N", "N", "B", "B", "B", "B", "B", "B", "N", "N", "N", "N", "N", "N", "B", "B", "B", "B", "B", "B", "N", "N", "N", "N", "N", "N", "B", "B", "B", "B", "B", "B", "N", "N", "N", "N", "N", "N", "B", "B", "B", "B", "B", "B", "N", "N", "N", "N", "N", "N", "B", "B", "B", "B", "B", "B", "N", "N", "N", "N", "N", "N", "B", "B", "B", "B", "B", "B", "N", "N", "N", "N", "N", "N", "B", "B", "B", "B", "B", "B", "N", "N", "N", "N", "N", "N", "B", "B", "B", "B", "B", "B", "N", "N", "N", "N", "N", "Ta", "Ta", "Ta", "Ta", "Ta", "C", "C", "C", "C", "C", "Ta", "Ta", "Ta", "Ta", "Ta", "Ta", "Ta", "Ta", "Ta", "Ta", "C", "C", "C", "C", "C", "Ta", "Ta", "Ta", "Ta", "Ta"], "cartesian_positions_angstrom": [[-3.054, -7.668, -12.254], [-3.03, -1.556, -12.227], [-5.589, -6.118, -12.236], [-3.042, -4.596, -12.188], [-5.595, -3.076, -12.185], [-6.458, -7.666, -11.022], [-3.858, -6.112, -10.898], [-3.836, -3.057, -10.896], [-1.299, -1.561, -10.897], [-6.393, -4.618, -10.896], [-4.712, -7.668, -9.774], [-2.092, -6.142, -9.635], [-4.645, -1.529, -9.639], [-2.081, -3.134, -9.504], [-4.642, -4.537, -9.502], [-6.382, -7.666, -8.199], [-3.763, -7.66, -8.061], [-6.402, -4.902, -8.123], [-3.845, -2.768, -8.124], [-5.091, -7.663, -7.264], [-5.073, -0.0, -7.259], [-5.168, -5.077, -7.19], [-2.611, -2.59, -7.192], [-2.468, -5.068, -7.175], [-5.031, -2.598, -7.182], [-2.556, -1.292, -6.347], [-5.112, -6.372, -6.344], [-2.534, -6.366, -6.332], [-5.09, -1.3, -6.334], [-5.132, -3.83, -6.286], [-2.577, -3.834, -6.285], [-1.272, -1.288, -5.441], [-3.827, -6.377, -5.44], [-3.825, -1.283, -5.422], [-6.38, -6.382, -5.42], [-1.287, -3.83, -5.385], [-3.842, -3.834, -5.386], [-3.828, -7.665, -4.538], [-6.382, -7.665, -4.523], [-3.832, -2.552, -4.504], [-6.387, -5.112, -4.503], [-1.281, -2.551, -4.509], [-3.836, -5.113, -4.509], [-5.11, -5.113, -3.606], [-5.112, -2.551, -3.608], [-2.556, -5.114, -3.607], [-2.556, -2.551, -3.607], [-2.55, -0.0, -3.621], [0.001, -0.0, -3.622], [-5.11, -3.832, -2.71], [-5.11, -1.278, -2.71], [-2.555, -3.832, -2.71], [-2.555, -1.278, -2.71], [-5.11, -6.387, -2.71], [-2.555, -6.387, -2.71], [-3.832, -6.387, -1.807], [-3.832, -3.832, -1.807], [-6.387, -6.387, -1.807], [-1.278, -3.832, -1.807], [-1.278, -1.278, -1.807], [-3.832, -1.278, -1.807], [-3.832, -5.11, -0.903], [-3.832, -2.555, -0.903], [-6.387, -5.11, -0.903], [-1.278, -2.555, -0.903], [-1.278, 0.0, -0.903], [-3.832, 0.0, -0.903], [0.0, 0.0, 0.0], [-2.555, -5.11, 0.0], [-2.555, 0.0, 0.0], [-5.11, -5.11, 0.0], [-5.11, -2.555, 0.0], [-2.555, -2.555, 0.0], [-2.555, -6.387, 0.903], [-2.555, -3.832, 0.903], [-5.11, -6.387, 0.903], [-5.11, -3.832, 0.903], [-5.11, -1.278, 0.903], [-2.555, -1.278, 0.903], [-3.832, -1.278, 1.807], [-6.387, -6.387, 1.807], [-1.278, -1.278, 1.807], [-3.832, -6.387, 1.807], [-3.832, -3.832, 1.807], [-1.278, -3.832, 1.807], [-3.832, 0.0, 2.71], [-6.387, -5.11, 2.71], [-1.278, 0.0, 2.71], [-3.832, -5.11, 2.71], [-3.832, -2.555, 2.71], [-1.278, -2.555, 2.71], [-2.555, -2.55, 3.623], [-2.555, -0.01, 3.608], [-5.11, -2.545, 3.615], [0.0, 0.001, 3.613], [-2.554, -5.114, 3.612], [-5.11, -5.11, 3.6], [-5.109, -3.826, 4.498], [-2.557, -1.273, 4.54], [-2.551, -6.391, 4.515], [-5.107, -6.395, 4.482], [-2.554, -3.834, 4.519], [-5.114, -1.267, 4.532], [-6.363, -6.404, 5.388], [-6.378, -3.835, 5.404], [-3.84, -3.84, 5.403], [-3.848, -6.408, 5.388], [-3.847, -1.26, 5.45], [-1.271, -1.264, 5.457], [-3.845, -5.121, 6.285], [-3.827, 0.035, 6.343], [-6.352, -5.102, 6.292], [-3.848, -2.565, 6.34], [-1.285, -2.568, 6.348], [-1.283, 0.034, 6.35], [-2.534, -5.243, 7.196], [-5.096, -5.371, 7.072], [-2.542, -7.242, 7.23], [-5.119, -2.664, 7.13], [-2.588, -2.629, 7.316], [-2.562, -0.051, 7.272], [-2.618, -4.009, 8.13], [-5.129, -6.286, 8.19], [-2.599, -1.33, 8.2], [-2.55, -7.765, 8.576], [-5.122, -3.009, 8.471], [-4.195, -4.516, 9.687], [-6.792, -6.156, 9.677], [-4.214, -1.499, 9.765], [-1.666, -3.027, 9.769], [-4.223, -7.641, 9.778], [-5.077, -6.084, 11.025], [-2.515, -4.582, 11.004], [-2.493, -1.504, 11.088], [-5.064, -3.052, 11.086], [-2.522, -7.631, 11.101], [-5.924, -4.597, 12.298], [-3.365, -6.087, 12.325], [-3.348, -3.044, 12.328], [-5.898, -7.638, 12.331], [-0.792, -1.513, 12.372], [-4.162, -7.624, 14.792], [-6.72, -6.092, 14.789], [-4.166, -4.561, 14.789], [-1.605, -3.033, 14.792], [-4.158, -1.497, 14.793], [-2.443, -1.498, 16.078], [-7.558, -7.63, 16.074], [-5.002, -6.094, 16.075], [-2.446, -4.564, 16.078], [-4.998, -3.03, 16.078], [-5.843, -7.629, 17.35], [-3.286, -6.092, 17.361], [-5.835, -4.563, 17.36], [-3.278, -3.036, 17.357], [-0.728, -1.504, 17.36]]}}, {"contact_face": "(10-10)", "contact_strains_percent": [2.1, -2.9], "area_angstrom2": 45.7, "formula": "C12B71N73Ta30", "electron_barrier_eV": 2.97, "hole_barrier_eV": 2.81, "interface_energy_J_per_m2": 4.09, "rough_electron_barriers_at_the_semiconductors_upper_and_lower_faces_from_the_field_in_its_middle_eV": [3.05, 2.9], "k_mesh": [6, 4, 1], "largest_force_eV_per_angstrom": 0.319, "relaxation_settled": true, "thickest_mixed_layer_angstrom": 0.0, "contact_atoms": 42, "contact_atoms_over_3.6_angstrom_from_the_semiconductors": 25, "structure_from_the_learned_potential": {"lattice_angstrom": [[2.555, 5.11, 0.0], [-7.665, 2.555, 0.0], [-3.757, -0.348, 31.918]], "species": ["Ta", "Ta", "Ta", "C", "C", "C", "Ta", "Ta", "Ta", "Ta", "Ta", "Ta", "N", "N", "N", "N", "N", "B", "B", "B", "B", "B", "B", "B", "N", "N", "N", "N", "N", "N", "N", "B", "B", "B", "B", "B", "B", "B", "N", "N", "N", "N", "N", "N", "N", "B", "B", "B", "B", "B", "B", "B", "N", "N", "N", "N", "N", "N", "N", "B", "B", "B", "B", "B", "B", "B", "N", "N", "N", "N", "N", "N", "N", "B", "B", "B", "B", "B", "B", "B", "N", "N", "N", "N", "N", "N", "N", "B", "B", "B", "B", "B", "B", "B", "N", "N", "N", "N", "N", "N", "N", "B", "B", "B", "B", "B", "B", "B", "N", "N", "N", "N", "N", "N", "N", "B", "B", "B", "B", "B", "B", "B", "N", "N", "N", "N", "N", "N", "N", "B", "B", "B", "B", "B", "B", "B", "N", "N", "N", "N", "N", "N", "N", "B", "B", "B", "B", "B", "B", "B", "N", "N", "N", "N", "N", "B", "Ta", "Ta", "Ta", "Ta", "Ta", "Ta", "C", "C", "C", "Ta", "Ta", "Ta", "Ta", "Ta", "Ta", "C", "C", "C", "Ta", "Ta", "Ta", "Ta", "Ta", "Ta", "C", "C", "C", "Ta", "Ta", "Ta"], "cartesian_positions_angstrom": [[-3.974, 3.132, -11.977], [-5.714, 5.722, -11.965], [0.259, 5.69, -11.928], [-3.747, 5.083, -11.063], [-2.029, 2.534, -11.034], [2.17, 5.093, -10.972], [-0.267, 1.86, -9.871], [-1.974, 4.368, -9.849], [-3.771, 6.854, -9.83], [-5.058, 4.303, -9.592], [-3.269, 1.808, -9.437], [1.005, 4.444, -9.311], [-4.966, 2.595, -8.454], [-1.47, 2.558, -8.207], [-3.737, 5.207, -8.177], [1.214, 2.592, -8.142], [-1.041, 5.224, -8.116], [-2.493, 5.142, -7.279], [-5.089, 5.133, -7.261], [0.006, 2.535, -7.236], [2.117, 5.089, -7.245], [0.112, 5.1, -7.13], [-5.075, 2.568, -7.08], [-2.322, 2.558, -7.068], [-0.048, 1.252, -6.365], [-5.13, 6.401, -6.365], [-2.543, 3.846, -6.331], [-5.105, 3.847, -6.317], [-2.531, 6.404, -6.311], [-0.015, 3.796, -6.27], [-2.528, 1.297, -6.251], [-6.404, 3.824, -5.422], [-3.848, 6.409, -5.422], [-3.817, 3.848, -5.402], [1.272, 3.811, -5.398], [-1.26, 3.84, -5.37], [-3.819, 1.289, -5.376], [-1.263, 1.284, -5.356], [-3.832, 5.125, -4.531], [-6.392, 2.56, -4.522], [-6.39, 5.098, -4.516], [-1.28, 5.122, -4.498], [1.275, 5.1, -4.502], [-3.824, 2.568, -4.511], [-1.273, 2.559, -4.482], [2.553, 5.104, -3.605], [0.004, 2.553, -3.597], [-5.107, 2.56, -3.613], [-5.107, 5.105, -3.617], [0.001, 5.108, -3.595], [-2.553, 2.56, -3.592], [-2.558, 5.119, -3.606], [0.0, 1.278, -2.71], [0.0, 3.832, -2.71], [-5.11, 3.832, -2.71], [-5.11, 6.387, -2.71], [-2.555, 1.278, -2.71], [-2.555, 3.832, -2.71], [-2.555, 6.387, -2.71], [-3.832, 6.387, -1.807], [-6.387, 3.832, -1.807], [-1.278, 6.387, -1.807], [-3.832, 3.832, -1.807], [1.278, 3.832, -1.807], [-1.278, 1.278, -1.807], [-1.278, 3.832, -1.807], [-6.387, 2.555, -0.903], [-6.387, 5.11, -0.903], [-3.832, 2.555, -0.903], [-3.832, 5.11, -0.903], [1.278, 5.11, -0.903], [-1.278, 2.555, -0.903], [-1.278, 5.11, -0.903], [-2.555, 5.11, 0.0], [-5.11, 2.555, 0.0], [0.0, 5.11, 0.0], [-2.555, 2.555, 0.0], [-5.11, 5.11, 0.0], [0.0, 0.0, 0.0], [0.0, 2.555, 0.0], [-2.555, 6.387, 0.903], [-5.11, 3.832, 0.903], [-2.555, 1.278, 0.903], [-2.555, 3.832, 0.903], [-5.11, 6.387, 0.903], [0.0, 1.278, 0.903], [0.0, 3.832, 0.903], [-1.278, 3.832, 1.807], [-1.278, 6.387, 1.807], [1.278, 3.832, 1.807], [-1.278, 1.278, 1.807], [-3.832, 3.832, 1.807], [-3.832, 6.387, 1.807], [-6.387, 3.832, 1.807], [-1.278, 5.11, 2.71], [-3.832, 2.555, 2.71], [1.278, 5.11, 2.71], [-1.278, 2.555, 2.71], [-3.832, 5.11, 2.71], [-6.387, 2.555, 2.71], [-6.387, 5.11, 2.71], [0.0, 2.555, 3.61], [-0.003, 5.108, 3.616], [-5.106, 5.109, 3.608], [0.001, 0.006, 3.613], [-2.556, 2.557, 3.609], [-2.554, 5.112, 3.611], [-5.106, 2.55, 3.611], [-5.107, 3.829, 4.511], [-2.555, 6.387, 4.518], [-2.557, 3.833, 4.511], [-0.006, 1.283, 4.518], [-2.561, 1.278, 4.513], [-5.109, 6.388, 4.511], [-0.008, 3.828, 4.516], [1.275, 3.836, 5.408], [-6.385, 3.832, 5.41], [-1.288, 1.283, 5.413], [-3.829, 6.388, 5.416], [-1.287, 3.839, 5.419], [-3.826, 3.827, 5.416], [-1.279, 6.386, 5.423], [1.281, 2.554, 6.307], [1.273, 5.114, 6.314], [-3.827, 5.101, 6.319], [-6.389, 2.56, 6.327], [-1.298, 2.566, 6.321], [-1.282, 5.114, 6.338], [-3.829, 2.547, 6.339], [-5.101, 5.1, 7.184], [-0.014, 2.578, 7.179], [2.541, 5.114, 7.199], [-5.103, 2.548, 7.224], [-2.563, 5.105, 7.224], [0.01, 5.116, 7.215], [-2.559, 2.56, 7.246], [-5.078, 6.36, 8.067], [-0.038, 1.318, 8.077], [-0.008, 3.85, 8.096], [-5.115, 3.814, 8.117], [-2.551, 6.383, 8.154], [-2.585, 3.834, 8.172], [-2.527, 1.276, 8.173], [-6.459, 3.842, 8.95], [1.344, 3.76, 8.95], [-1.259, 6.27, 8.988], [-3.872, 3.935, 9.045], [-3.833, 6.37, 9.049], [-1.298, 3.862, 9.066], [-1.237, 1.383, 9.13], [1.223, 2.525, 9.766], [-6.648, 2.559, 9.852], [-1.157, 5.104, 9.977], [-3.841, 5.11, 10.024], [-1.409, 2.67, 10.067], [2.002, 5.143, 10.137], [0.387, 3.911, 11.07], [-5.382, 4.067, 11.19], [-3.608, 1.751, 11.209], [-2.446, 4.28, 11.614], [-4.221, 6.68, 11.82], [-0.918, 1.49, 11.976], [-2.308, 6.044, 12.797], [-6.639, 3.444, 12.849], [-0.678, 3.47, 12.858], [1.285, 2.851, 13.703], [-0.405, 5.4, 13.719], [-4.684, 2.848, 13.764], [-1.721, 2.794, 14.593], [-3.401, 5.352, 14.554], [-0.009, 0.221, 14.624], [-5.757, 2.175, 15.542], [0.196, 2.193, 15.529], [-1.508, 4.746, 15.525], [-3.835, 1.583, 16.439], [-5.541, 4.156, 16.416], [0.417, 4.154, 16.428], [-2.579, 4.077, 17.312], [-4.274, 6.623, 17.315], [-0.874, 1.525, 17.314], [-6.603, 3.486, 18.194], [-0.648, 3.491, 18.212], [-2.347, 6.026, 18.224], [-4.718, 2.856, 19.176], [1.243, 2.858, 19.174], [-0.458, 5.418, 19.232]]}, "structure_relaxed_in_r2scan": {"lattice_angstrom": [[2.555, 5.11, 0.0], [-7.665, 2.555, 0.0], [-3.607, -0.197, 31.89]], "species": ["Ta", "Ta", "Ta", "C", "C", "C", "Ta", "Ta", "Ta", "Ta", "Ta", "Ta", "N", "N", "N", "N", "N", "B", "B", "B", "B", "B", "B", "B", "N", "N", "N", "N", "N", "N", "N", "B", "B", "B", "B", "B", "B", "B", "N", "N", "N", "N", "N", "N", "N", "B", "B", "B", "B", "B", "B", "B", "N", "N", "N", "N", "N", "N", "N", "B", "B", "B", "B", "B", "B", "B", "N", "N", "N", "N", "N", "N", "N", "B", "B", "B", "B", "B", "B", "B", "N", "N", "N", "N", "N", "N", "N", "B", "B", "B", "B", "B", "B", "B", "N", "N", "N", "N", "N", "N", "N", "B", "B", "B", "B", "B", "B", "B", "N", "N", "N", "N", "N", "N", "N", "B", "B", "B", "B", "B", "B", "B", "N", "N", "N", "N", "N", "N", "N", "B", "B", "B", "B", "B", "B", "B", "N", "N", "N", "N", "N", "N", "N", "B", "B", "B", "B", "B", "B", "B", "N", "N", "N", "N", "N", "B", "Ta", "Ta", "Ta", "Ta", "Ta", "Ta", "C", "C", "C", "Ta", "Ta", "Ta", "Ta", "Ta", "Ta", "C", "C", "C", "Ta", "Ta", "Ta", "Ta", "Ta", "Ta", "C", "C", "C", "Ta", "Ta", "Ta"], "cartesian_positions_angstrom": [[-4.058, 3.146, -11.927], [-5.815, 5.748, -11.939], [0.156, 5.733, -11.857], [-3.814, 5.108, -11.085], [-2.133, 2.585, -11.01], [2.056, 5.125, -10.982], [-0.298, 1.897, -9.918], [-1.909, 4.503, -10.021], [-3.845, 6.899, -9.904], [-5.102, 4.316, -9.575], [-3.284, 2.012, -9.211], [0.909, 4.478, -9.258], [-5.213, 2.57, -8.51], [-1.458, 2.526, -8.193], [-3.816, 5.217, -8.166], [1.159, 2.625, -8.161], [-1.101, 5.224, -8.176], [-2.555, 5.141, -7.273], [-5.109, 5.146, -7.256], [-0.07, 2.543, -7.268], [2.18, 5.088, -7.254], [0.015, 5.115, -7.122], [-4.825, 2.555, -7.154], [-2.588, 2.55, -7.128], [-0.047, 1.248, -6.393], [-5.144, 6.412, -6.367], [-2.545, 3.863, -6.311], [-5.07, 3.85, -6.341], [-2.512, 6.395, -6.322], [-0.042, 3.81, -6.297], [-2.54, 1.268, -6.239], [-6.388, 3.806, -5.474], [-3.834, 6.416, -5.455], [-3.822, 3.872, -5.411], [1.254, 3.809, -5.417], [-1.288, 3.839, -5.399], [-3.825, 1.264, -5.377], [-1.283, 1.271, -5.389], [-3.833, 5.135, -4.521], [-6.388, 2.559, -4.539], [-6.394, 5.091, -4.539], [-1.281, 5.108, -4.484], [1.279, 5.095, -4.507], [-3.831, 2.569, -4.509], [-1.277, 2.552, -4.501], [2.553, 5.105, -3.618], [-0.001, 2.551, -3.614], [-5.107, 2.561, -3.617], [-5.113, 5.11, -3.622], [0.001, 5.106, -3.602], [-2.558, 2.556, -3.606], [-2.559, 5.116, -3.604], [0.0, 1.278, -2.71], [0.0, 3.832, -2.71], [-5.11, 3.832, -2.71], [-5.11, 6.387, -2.71], [-2.555, 1.278, -2.71], [-2.555, 3.832, -2.71], [-2.555, 6.387, -2.71], [-3.832, 6.387, -1.807], [-6.387, 3.832, -1.807], [-1.278, 6.387, -1.807], [-3.832, 3.832, -1.807], [1.278, 3.832, -1.807], [-1.278, 1.278, -1.807], [-1.278, 3.832, -1.807], [-6.387, 2.555, -0.903], [-6.387, 5.11, -0.903], [-3.832, 2.555, -0.903], [-3.832, 5.11, -0.903], [1.278, 5.11, -0.903], [-1.278, 2.555, -0.903], [-1.278, 5.11, -0.903], [-2.555, 5.11, 0.0], [-5.11, 2.555, 0.0], [0.0, 5.11, 0.0], [-2.555, 2.555, 0.0], [-5.11, 5.11, 0.0], [0.0, 0.0, 0.0], [0.0, 2.555, 0.0], [-2.555, 6.387, 0.903], [-5.11, 3.832, 0.903], [-2.555, 1.278, 0.903], [-2.555, 3.832, 0.903], [-5.11, 6.387, 0.903], [0.0, 1.278, 0.903], [0.0, 3.832, 0.903], [-1.278, 3.832, 1.807], [-1.278, 6.387, 1.807], [1.278, 3.832, 1.807], [-1.278, 1.278, 1.807], [-3.832, 3.832, 1.807], [-3.832, 6.387, 1.807], [-6.387, 3.832, 1.807], [-1.278, 5.11, 2.71], [-3.832, 2.555, 2.71], [1.278, 5.11, 2.71], [-1.278, 2.555, 2.71], [-3.832, 5.11, 2.71], [-6.387, 2.555, 2.71], [-6.387, 5.11, 2.71], [-0.002, 2.558, 3.611], [-0.002, 5.109, 3.613], [-5.108, 5.11, 3.612], [0.0, 0.006, 3.614], [-2.556, 2.556, 3.612], [-2.555, 5.112, 3.613], [-5.109, 2.556, 3.613], [-5.101, 3.831, 4.514], [-2.556, 6.39, 4.518], [-2.554, 3.834, 4.512], [-0.0, 1.284, 4.517], [-2.56, 1.277, 4.514], [-5.106, 6.389, 4.511], [-0.002, 3.832, 4.514], [1.279, 3.835, 5.409], [-6.38, 3.833, 5.411], [-1.286, 1.283, 5.414], [-3.829, 6.387, 5.42], [-1.284, 3.84, 5.418], [-3.823, 3.83, 5.421], [-1.28, 6.386, 5.426], [1.28, 2.555, 6.302], [1.275, 5.111, 6.306], [-3.821, 5.102, 6.32], [-6.382, 2.559, 6.319], [-1.289, 2.569, 6.314], [-1.28, 5.114, 6.334], [-3.826, 2.549, 6.334], [-5.099, 5.101, 7.201], [-0.013, 2.577, 7.194], [2.548, 5.122, 7.198], [-5.1, 2.553, 7.238], [-2.559, 5.102, 7.242], [0.011, 5.107, 7.231], [-2.554, 2.555, 7.25], [-5.07, 6.373, 8.071], [-0.031, 1.316, 8.062], [0.001, 3.843, 8.106], [-5.115, 3.82, 8.129], [-2.542, 6.382, 8.159], [-2.578, 3.833, 8.178], [-2.534, 1.269, 8.162], [-6.472, 3.866, 8.939], [1.36, 3.772, 8.941], [-1.252, 6.302, 8.985], [-3.854, 3.882, 9.099], [-3.828, 6.388, 9.056], [-1.302, 3.835, 9.081], [-1.246, 1.38, 9.121], [1.223, 2.546, 9.764], [-6.649, 2.589, 9.853], [-1.162, 5.112, 10.001], [-3.834, 5.16, 10.027], [-1.42, 2.619, 10.039], [2.034, 5.142, 10.121], [0.414, 3.999, 11.021], [-5.325, 4.086, 11.122], [-3.571, 1.858, 11.174], [-2.414, 4.393, 11.638], [-4.201, 6.72, 11.822], [-0.872, 1.534, 11.954], [-2.26, 6.133, 12.802], [-6.605, 3.529, 12.808], [-0.661, 3.55, 12.808], [1.306, 2.947, 13.654], [-0.374, 5.471, 13.714], [-4.667, 2.958, 13.717], [-1.718, 2.891, 14.544], [-3.362, 5.469, 14.549], [0.025, 0.319, 14.626], [-5.725, 2.294, 15.506], [0.223, 2.299, 15.488], [-1.479, 4.855, 15.488], [-3.809, 1.697, 16.408], [-5.504, 4.276, 16.378], [0.443, 4.254, 16.384], [-2.547, 4.226, 17.292], [-4.234, 6.761, 17.305], [-0.858, 1.658, 17.29], [-6.58, 3.621, 18.169], [-0.63, 3.63, 18.183], [-2.317, 6.168, 18.219], [-4.668, 3.018, 19.12], [1.268, 3.018, 19.079], [-0.421, 5.575, 19.163]]}}], "notes_on_the_results": {"notes": ["the search could add or remove atoms at the chemical potentials given, as if from a reservoir, and the interface energy includes what that gained; had the two crystals been their only source, with pure elements left over, the same cells would give 4.55 J/m², or less if those elements reacted in turn"]}, "run_times": ["structure search with the learned potential PET-MAD, 3 runs (156 to 209 atoms): 1,216 to 1,500 s each on 16 vCPUs (AMD EPYC).", "r²SCAN relaxation in our DFT code, 2 runs (156 to 186 atoms): 391 to 615 s each on 16 vCPUs (AMD EPYC).", "r²SCAN single point in our DFT code (156 atoms): 315 s on 16 vCPUs (AMD EPYC).", "r²SCAN single point in our DFT code (186 atoms): 312 s on 16 vCPUs (Intel Xeon)."]}